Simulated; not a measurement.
{"formula": "Na3Pd3Cd2", "space_group": "P-62m", "property": "Bader charges", "method": {"name": "r²SCAN, with Bader's analysis of the density", "program": "our DFT code", "known_error": "In our tests on over 100 crystals, our DFT code's and VASP's mean charges of an element differed by 0.01 e in the median, and by about 0.3 e at most, in perchlorates, where our DFT code's match a calculation with all the electrons."}, "notes": ["A Bader charge is not an oxidation state: in a salt it's usually smaller, and in an alloy it also counts how the atoms share the space.", "Our own script averages the atoms' charges, and gives any maximum of the density on a bond between two like atoms of a non-metal or metalloid to those atoms.", "Electrons between the atoms, as in an electride, count as an atom's unless the density has a maximum there."], "structure": {"cell": {"a": 7.822, "c": 2.943}, "sites": [["Na", "3f", 0.2464, 0, 0], ["Pd", "3g", 0.6001, 0, 0.5], ["Cd", "2c", "1/3", "2/3", 0]], "relaxed_in": "r²SCAN", "starting_structure": "a calculated one from the Alexandria database"}, "values": {"mean_charges_e": {"Na": 0.75, "Pd": -0.87, "Cd": 0.19}, "mean_basin_volumes_Å3": {"Na": 10.3, "Pd": 28.8, "Cd": 19.3}}, "ground_state": {"method": "r²SCAN", "program": "our DFT code", "energy_above_hull_meV_per_atom": 19, "magnetic_order": "none"}, "run_times": {"this_property": ["Our DFT code, r²SCAN single point with Bader charges (8 atoms, 833 k-points): 15 s on 4 vCPUs (AMD EPYC)."]}}